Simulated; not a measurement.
{"formula": "Zn2(O2)F4", "space_group": "C2/m", "property": "relaxed structure and formation energy", "method": {"name": "r²SCAN+rVV10", "program": "dft", "known_error": "On layered crystals in our tests, it missed measured formation enthalpies by 0.08 eV per atom and volumes by 1.9% on average; but in 131 F-rich crystals, r²SCAN+rVV10, mostly without a U, made every volume smaller than the measured one, by 6% on average. Its competing phases and elements may have used any of our builds. Put on one zero, their energies agreed within 0.13 meV per atom in nine of ten, but about one magnetic run in fifty ended in another state."}, "notes": ["The hull is built from a list of measured and predicted phases of these elements, in the same method. Most of those were relaxed by a learned potential and then loosely by DFT, which in a few left the potential's cell as it was.", "A label such as F1 counts that element's sites, in the structure's order.", "The formation energy is relative to hcp Zn, O₂ molecules and F₂ molecules.", "Its gap is called direct or indirect in the zone of the magnetic cell, which is twice as large as the crystal's primitive cell and folds its bands.", "Where the moments lie on non-metals, the gap in r²SCAN+rVV10 can be far narrower than a hybrid functional's.", "r²SCAN+rVV10 can choose the wrong magnetic order, or give one to a crystal that really has none."], "caution": "Some of these results are doubtful; see the notes after them.", "structure": {"cell": {"a": 5.392, "b": 3.104, "c": 12.287, "beta": 98.81}, "sites": [["Zn", "4i", 0.0614, 0, 0.1739], ["O", "4i", 0.4995, 0, 0.5489], ["F", "4i", 0.2442, 0, 0.7465], ["F", "4i", 0.3669, 0, 0.0943]], "relaxed_in": "r²SCAN+rVV10", "before_relaxation": {"source": "a calculated one from the Alexandria database", "space_group": "C2/m", "cell": {"a": 5.537, "b": 3.196, "c": 13.378, "beta": 101.09}, "sites": [["Zn", "4i", 0.0795, 0, 0.1776], ["O", "4i", 0.4811, 0, 0.5439], ["F", "4i", 0.2196, 0, 0.7485], ["F", "4i", 0.3785, 0, 0.1036]]}}, "values": {"formation_energy_eV_per_atom": -1.905, "energy_above_hull_meV_per_atom": 76, "cohesive_energy_eV_per_atom": 3.48, "band_gap_eV": 2.67, "gap_is_direct": false, "least_direct_gap_eV": 2.88, "density_g_per_cm3": 3.9, "volume_Å3_per_atom": 12.7, "magnetic_order": "antiferromagnetic", "kind_of_order_is_decided_in_this_method": true, "net_moment_μB_per_formula_unit": 0.0, "dimensions_of_bonding": 2, "is_polar": false, "nearest_neighbours_Å": {"O–O": 1.2, "Zn–F": 2.04}, "neighbours": {"Zn": "6 F at 2.04 Å [ZnF₆ octahedron, angles 81 to 99°]", "O": "1 O at 1.20 Å", "F1": "3 Zn at 2.04 Å", "F2": "3 Zn at 2.04 Å"}, "shortest_distances_of_other_pairs_Å": {"Zn–Zn": 3.1}, "lowest_mixture_of_other_formulas": [{"formula": "ZnF2", "space_group": "P4_2/mnm", "share_of_atoms": 0.75, "formation_energy_eV_per_atom": -2.619, "structure_is_from": "the Materials Project"}, {"formula": "O2", "space_group": "C2/m", "share_of_atoms": 0.25, "formation_energy_eV_per_atom": -0.068, "structure_is_from": "the Materials Project"}], "energy_above_that_mixture_meV_per_atom": 76}, "notes_on_the_results": {"notes": ["DFT reaches this structure both by itself and after a learned potential has taken the relaxation's first steps. No distortion of lower symmetry was looked for, except any that an order of spins or orbitals brings, so the crystal may be unstable against one.", "Through its 6 F, Zn shares edges with 6 Zn. That count leaves out O.", "The strongest bonds, judged by their lengths, form layers and separate O₂ groups, and the shortest contact between those is F–F at 2.91 Å. That joins two of one kind of part, and not parts of different kinds.", "Another structure of this formula, one from Alexandria in space group C2/m too but with its atoms arranged differently, lies 17 meV per atom above the crystal.", "In its magnetic order, a distortion strains the crystal by up to 0.7% and shifts atoms by up to 0.05 Å, which is averaged out in the structure that is given."]}, "run_times": {"relaxation_and_ground_state": ["The learned potential PET-MAD, first guess at the structure, which DFT may not use (8 atoms): 13 s on 4 vCPUs (AMD EPYC).", "r²SCAN+rVV10 single point, 15 runs: from 3 s (8 atoms, 100 k-points, spin-polarised, light settings) to 12 s (8 atoms, 162 k-points, spin-polarised, light settings) on 4 vCPUs, summing to 84 s.", "r²SCAN+rVV10 single point, 8 runs (spin-polarised, light settings): from 4 s (16 atoms, 50 k-points) to 8 s (16 atoms, 96 k-points) on 16 vCPUs (Intel Xeon), summing to 51 s.", "r²SCAN+rVV10 relaxation, 10 runs (spin-polarised): from 6 s (8 atoms, 96 k-points, 2 steps) to 42 s (16 atoms, 240 k-points, 7 steps) on 16 vCPUs, summing to 2.8 min.", "r²SCAN+rVV10 single point with band energies, 2 runs (16 atoms, 240 k-points, spin-polarised): 29 s (bands at 76 k-points) and 39 s (bands at 181 k-points) on 16 vCPUs (Intel Xeon).", "Together these used 83 vCPU-minutes."]}}